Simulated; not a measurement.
{"formula": "Cu2BeSnTe4", "space_group": "I-4", "property": "Raman spectrum", "method": {"name": "harmonic modes at Γ, from force constants by displacements in r²SCAN+rVV10, and Born charges and Raman tensors by perturbation theory in r²SCAN, with Placzek's formula for a powder's areas at 532 nm and 300 K, off resonance", "program": "The DFT code, with our own scripts for the modes, their symmetries and their areas", "known_error": "In our tests on 40 insulators, half of 110 measured Raman lines were met within 1.4%, and nine in ten within 7%."}, "notes": ["Strongest means of largest area. Widths aren't calculated, and a narrow line may stand taller.", "Only a few kinds of bond are examined in naming a mode's motion, so it may also stretch others.", "Copper's filled 3d levels lie too high in r²SCAN, which often makes the gap far too narrow, so the electrons' response may be several times too large.", "Stability away from Γ wasn't calculated.", "The values leave out spin–orbit coupling.", "The remaining notes are on the crystal's structure and ground state.", "The ground state's two gaps alone don't show whether spin–orbit coupling has inverted the bands.", "r²SCAN+rVV10 puts Cu's and Ag's filled d levels too high, so such a compound's gap is typically 0.6 to 1.1 eV too narrow, and can close.", "With spin–orbit coupling a gap in r²SCAN+rVV10 is usually too narrow, unless the bands are inverted, so it needn't be nearer the real one than the gap without."], "caution": "Some of these results are doubtful; see the notes after them.", "values": {"lines_allowed_by_symmetry": 15, "strongest_line_cm-1": null, "strongest_line_percent_of_area": null, "strongest_line_efficiency_1e-9_per_cm_per_sr": null, "total_efficiency_1e-9_per_cm_per_sr": null, "lines": [{"frequency_cm-1": 58, "symmetry": "E", "area_percent_of_strongest": null, "kinetic_energy_and_motion": "Te 57%, Cu 29%"}, {"frequency_cm-1": 78, "symmetry": "B", "area_percent_of_strongest": null, "kinetic_energy_and_motion": "Te 47%, Sn 28%, Cu 24%"}, {"frequency_cm-1": 80, "symmetry": "E", "area_percent_of_strongest": null, "kinetic_energy_and_motion": "Te 63%, Cu 21%"}, {"frequency_cm-1": 87, "symmetry": "B", "area_percent_of_strongest": null, "kinetic_energy_and_motion": "Te 55%, Cu 41%"}, {"frequency_cm-1": 133, "symmetry": "A", "area_percent_of_strongest": null, "kinetic_energy_and_motion": "Te 100%"}, {"frequency_cm-1": 136, "symmetry": "A", "area_percent_of_strongest": null, "kinetic_energy_and_motion": "Te 100%"}, {"frequency_cm-1": 147, "symmetry": "A", "area_percent_of_strongest": null, "kinetic_energy_and_motion": "Te 100%"}, {"frequency_cm-1": 151, "symmetry": "E", "area_percent_of_strongest": null, "kinetic_energy_and_motion": "Cu 77%, Te 20%; stretches Cu–Te"}, {"frequency_cm-1": 158, "symmetry": "B", "area_percent_of_strongest": null, "kinetic_energy_and_motion": "Cu 54%, Te 45%; stretches Cu–Te"}, {"frequency_cm-1": 170, "symmetry": "E", "area_percent_of_strongest": null, "kinetic_energy_and_motion": "Cu 55%, Te 44%; stretches Cu–Te"}, {"frequency_cm-1": 175, "symmetry": "B", "area_percent_of_strongest": null, "kinetic_energy_and_motion": "Cu 62%, Te 31%; stretches Cu–Te"}, {"frequency_cm-1": 184, "symmetry": "E", "area_percent_of_strongest": null, "kinetic_energy_and_motion": "Sn 53%, Te 46%"}, {"frequency_cm-1": 193, "symmetry": "B", "area_percent_of_strongest": null, "kinetic_energy_and_motion": "Te 52%, Sn 46%"}, {"frequency_cm-1": 409, "symmetry": "B", "area_percent_of_strongest": null, "kinetic_energy_and_motion": "Be 96%; stretches Be–Te"}, {"frequency_cm-1": 431, "symmetry": "E", "area_percent_of_strongest": null, "kinetic_energy_and_motion": "Be 96%; stretches Be–Te"}], "optical_modes_by_where_symmetry_allows_them": {"Raman": "3A", "Raman and infrared": "6B + 6E"}, "mean_electronic_permittivity": 13.18}, "structure": {"cell": {"a": 5.992, "c": 11.874}, "sites": [["Cu", "2a", 0, 0, 0], ["Cu", "2c", 0, 0.5, 0.25], ["Be", "2b", 0, 0, 0.5], ["Sn", "2d", 0, 0.5, 0.75], ["Te", "8g", 0.2251, 0.259, 0.3866]], "relaxed_in": "r²SCAN+rVV10", "starting_structure": "a calculated one, made by putting other elements into a structure from the Materials Project or the Crystallography Open Database and relaxing it with the learned potential PET-OMat"}, "ground_state": {"method": "r²SCAN+rVV10", "program": "dft", "energy_above_hull_meV_per_atom": 15, "magnetic_order": "none"}, "notes_on_the_results": {"notes": ["In r²SCAN+rVV10 the crystal has almost no gap, so any laser would be in resonance.", "In r²SCAN+rVV10 the least direct gap is only 0.48 eV, under our limit of 0.7 eV, below which a response of third order depends strongly on the gap, and may not be converged. So the lines' areas are unsettled, and nothing that rests on them counts as a value.", "By the unsettled areas, the line of largest area, at 136 cm⁻¹ and of symmetry A, has an efficiency of 147495 × 10⁻⁹ per cm and steradian, and 50% of the area of all the transverse lines. Together, they have 294897 × 10⁻⁹ per cm and steradian.", "In the vibration at 136 cm⁻¹, with the largest move of an atom taken as 0.1 Å, the first-order changes of length include 0.00 to +0.08 Å for Cu–Te (2.56 to 2.57 Å long) and −0.08 Å for Sn–Te (2.78 Å long).", "With a least direct gap of only 0.48 eV in r²SCAN+rVV10, the Raman strengths are rough, and in our test a gap of 1.2 eV gave ZnO the wrong strongest line. They grow fast as a gap narrows, so any error in the gap shows in them, and a laser of 2.33 eV that is near the real gap, or above it, gives other strengths, by resonance.", "Polar modes are given at their transverse frequencies, with only the Raman area that is scattered within about 15 cm⁻¹ of those. Their longitudinal and oblique waves scatter at other frequencies, up to 437 cm⁻¹, and are left out of the lines, the total and the shares."]}, "run_times": {"this_property": ["r²SCAN+rVV10 finite-difference Γ-point phonons with their ground state (8 atoms, 200 k-points): 2.2 min on 16 vCPUs (Intel Xeon).", "r²SCAN DFPT permittivity and Born charges with their ground state (8 atoms, 200 k-points, further k-points of its own for the field's response): 9.4 min on 4 vCPUs (Intel Xeon Platinum 8488C).", "r²SCAN DFPT Raman tensors and χ⁽²⁾ with their ground state (8 atoms, 4×4×4 k-mesh, 7×7×7 k-mesh for the density and further k-points of its own for the field's response): 40 min on 16 vCPUs (Intel Xeon).", "Together these used 12 vCPU-hours."]}}